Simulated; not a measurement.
{"formula": "Ni15GaSi4", "space_group": "P4/mmm", "property": "relaxed structure and formation energy", "method": {"name": "r²SCAN", "program": "dft", "known_error": "On magnetic metals in our tests, it missed measured formation enthalpies by 0.08 eV per atom and volumes by 2% on average. Its competing phases and elements may have used any of our builds. Put on one zero, their energies agreed within 0.13 meV per atom in nine of ten, but about one magnetic run in fifty ended in another state."}, "notes": ["A learned potential took the relaxation's first steps, and DFT finished it. No distortion of lower symmetry was looked for, except any that an order of spins or orbitals brings, so the crystal may be unstable against one.", "The hull is built from a list of measured and predicted phases of these elements, in the same method. Most of those were relaxed by a learned potential and then loosely by DFT, which in a few left the potential's cell as it was.", "In our tests the cohesive energies of 22 transition metals missed by 0.4 eV per atom on average, and a compound carries its elements' errors in proportion.", "The states at the Fermi level are averaged over about 0.1 eV.", "A label such as Ni1 counts that element's sites, in the structure's order.", "The formation energy is relative to ferromagnetic fcc Ni, α-Ga and diamond Si.", "Our list of phases has no other structure of this formula, so none was compared."], "caution": "Some of these results are doubtful; see the notes after them.", "structure": {"cell": {"a": 3.48, "c": 17.396}, "sites": [["Ni", "1a", 0, 0, 0], ["Ni", "2e", 0, 0.5, 0.5], ["Ni", "2g", 0, 0, 0.2032], ["Ni", "2g", 0, 0, 0.4009], ["Ni", "4i", 0, 0.5, 0.1044], ["Ni", "4i", 0, 0.5, 0.3017], ["Ga", "1c", 0.5, 0.5, 0], ["Si", "2h", 0.5, 0.5, 0.201], ["Si", "2h", 0.5, 0.5, 0.4006]], "relaxed_in": "r²SCAN", "before_relaxation": {"source": "a guess, made by putting other elements into another crystal's structure, and relaxing or resizing it with learned potentials", "space_group": "P4/mmm", "cell": {"a": 3.478, "c": 17.396}, "sites": [["Ni", "1a", 0, 0, 0], ["Ni", "2e", 0, 0.5, 0.5], ["Ni", "2g", 0, 0, 0.2039], ["Ni", "2g", 0, 0, 0.4012], ["Ni", "4i", 0, 0.5, 0.105], ["Ni", "4i", 0, 0.5, 0.3023], ["Ga", "1c", 0.5, 0.5, 0], ["Si", "2h", 0.5, 0.5, 0.2015], ["Si", "2h", 0.5, 0.5, 0.4007]]}}, "values": {"formation_energy_eV_per_atom": -0.406, "energy_above_hull_meV_per_atom": 0, "cohesive_energy_eV_per_atom": 4.97, "band_gap_eV": 0.0, "states_at_fermi_level_per_eV_per_atom": 0.53, "unenhanced_sommerfeld_coefficient_mJ_per_K2_per_mol_of_atoms": 1.25, "density_g_per_cm3": 8.38, "volume_Å3_per_atom": 10.53, "magnetic_order": "ferromagnetic", "kind_of_order_is_decided_in_this_method": false, "net_moment_μB_per_formula_unit": 1.76, "dimensions_of_bonding": 3, "is_polar": false, "nearest_neighbours_Å": {"Ni–Si": 2.42, "Ni–Ni": 2.44, "Ni–Ga": 2.46}, "neighbours": {"Ni1": "4 Ga at 2.46 Å and 8 Ni at 2.51 Å [cuboctahedron]", "Ni2, Ni3, Ni4 and Ni6": "8 Ni at 2.44 to 2.46 Å and 4 Si at 2.45 to 2.47 Å [cuboctahedron]", "Ni5": "2 Si at 2.42 Å, 8 Ni (2 at 2.45, 4 at 2.46 and 2 at 2.51 Å) and 2 Ga at 2.51 Å [cuboctahedron]", "Ga": "12 Ni (4 at 2.46 and 8 at 2.51 Å) [cuboctahedron]", "Si1 and Si2": "12 Ni at 2.42 to 2.47 Å [cuboctahedron]"}, "shortest_distances_of_other_pairs_Å": {"Si–Si": 3.46, "Ga–Ga": 3.48, "Ga–Si": 3.5}, "lowest_mixture_of_other_formulas": [{"formula": "Ni3Si", "space_group": "Pm-3m", "share_of_atoms": 0.6, "formation_energy_eV_per_atom": -0.437, "structure_is_from": "the Materials Project"}, {"formula": "Ni6GaSi", "space_group": "P4/mmm", "share_of_atoms": 0.4, "formation_energy_eV_per_atom": -0.36, "structure_is_from": "the Materials Project"}], "energy_above_that_mixture_meV_per_atom": 0}, "notes_on_the_results": {"notes": ["The relaxed crystal is itself among the listed phases, one built by analogy with a form of Ni₁₅GaGe₄.", "The magnetic order is undecided, since the lowest states are too close to rank with confidence. DFT often gives a metal weak moments that the real one lacks, so this one's may not be real."]}, "run_times": {"relaxation_and_ground_state": ["The learned potential PET-OMat, first guess at the structure, which DFT may not use (20 atoms): 9 s on 4 vCPUs (Intel Xeon).", "r²SCAN single point, 17 runs (20 atoms): from 16 s (144 k-points, light settings) to 2.0 min (144 k-points, spin-polarised, light settings) on 4 vCPUs, summing to 17 min.", "r²SCAN single point, 31 runs (spin-polarised): from 11 s (20 atoms, 196 k-points, light settings) to 3.6 min (40 atoms, 512 k-points) on 16 vCPUs, summing to 26 min.", "r²SCAN relaxation (20 atoms, 256 k-points, spin-polarised, 6 steps): 26 s on 16 vCPUs (AMD EPYC).", "r²SCAN single point with band energies (20 atoms, 1,024 k-points, bands at 130 k-points, spin-polarised): 64 s on 16 vCPUs (AMD EPYC).", "Together these used 8.6 vCPU-hours."]}}